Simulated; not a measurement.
{"formula": "LuWO4", "space_group": "P2/c", "property": "magnetic ground state among collinear orders", "method": {"name": "r²SCAN+U (U = 3 eV on W)", "program": "dft", "known_error": "On oxides and halides with a U in our tests, it told rightly whether a magnet has a net moment or is an antiferromagnet in 158 of 184, missed measured ordered moments by 0.3 μB on average, and gave an order to 10 of 11 that really have none. Its competing phases and elements may have used one too. Put on one zero, their energies agreed within 0.13 meV per atom in nine of ten, but about one magnetic run in fifty ended in another state."}, "notes": ["The moments are spins alone, and a site's is that within a sphere whose radius is about 0.4 of its atom's shortest bond. That holds only a third to three quarters of a 4d or 5d ion's spin.", "The values with spin–orbit coupling rest on a further run, with no atom moved and the spins started along c. All the others leave it out.", "The gap in r²SCAN+U may be too narrow, but a U on Mo or W can also open a gap in a crystal that is really a metal.", "The magnetic orders were compared without spin–orbit coupling, which is strong on W, and can change which is lowest.", "A U can give moments to a compound with one d electron that really has none, as it does the metal SrVO₃, and VO₂, whose ions really pair."], "caution": "Some of these results are doubtful; see the notes after them.", "structure": {"cell": {"a": 5.07, "b": 5.38, "c": 5.214, "beta": 96.29}, "sites": [["Lu", "2e", 0, 0.2348, 0.25], ["W", "2f", 0.5, 0.6978, 0.25], ["O", "4g", 0.2422, 0.0838, 0.6012], ["O", "4g", 0.2625, 0.4353, 0.9851]], "relaxed_in": "r²SCAN+U (U = 3 eV on W)", "starting_structure": "a calculated one from the Materials Project"}, "values": {"magnetic_order": "antiferromagnetic", "kind_of_order_is_decided_in_this_method": true, "net_moment_μB_per_formula_unit": 0.0, "site_moments_μB": {"W": [0.4, -0.4]}, "with_spin_orbit": {"sizes_of_spin_moments_μB": {"W": 0.38}}, "without_it_on_the_same_k_points": {"sizes_of_spin_moments_μB": {"W": 0.4}}, "list_of_orders": [{"order": "spins opposed in all of the W–W pairs at 3.36 Å, all at 4.17 Å and all at 5.07 Å", "energy_meV_per_magnetic_atom": -2.2}, {"order": "the ground state's order (spins opposed in all of the W–W pairs at 3.36 Å, all at 4.17 Å and none at 5.07 Å)", "energy_meV_per_magnetic_atom": -2.1}, {"order": "spins opposed in none of the W–W pairs at 3.36 Å, none at 4.17 Å and all at 5.07 Å", "energy_meV_per_magnetic_atom": -1.8}, {"order": "spins opposed in none of the W–W pairs at 3.36 Å, all at 4.17 Å and all at 5.07 Å", "energy_meV_per_magnetic_atom": -1.5}, {"order": "parallel spins", "energy_meV_per_magnetic_atom": 0}]}, "ground_state": {"method": "r²SCAN+U", "program": "dft", "energy_above_hull_meV_per_atom": 9}, "notes_on_the_results": {"notes": ["By their coarse meshes of k-points, the list's energies can be several meV off.", "Learned potentials relaxed some other structures of this formula and put them higher, and DFT didn't calculate them, so one may still be lower.", "Spins are opposed in all of the W–W pairs at 3.37 Å and in all at 4.17 Å. The spins form alternating (001) layers, 2.6 Å apart.", "This is the lowest state found from 13 collinear starts. The list's distances and energies, per W, are from rougher runs with fewer k-points, on the structure relaxed from parallel spins. With the two compared states relaxed and with the full k-points, this state lies 2.5 meV per W below parallel spins. The list leaves out further states, from −1.5 up.", "The electrons with a U may settle in several states, and this is the lowest that a search found in this cell.", "A U works against bonds between atoms of Mo or W, and favours moments in their place: in our tests with r²SCAN, it removed the pairs of MoO₂'s measured structure, and took the real La₂Mo₂O₇ from 9 to 67 meV per atom above the hull. Here such atoms have moments and lie near enough to bond, so those moments, the structure and any gap may be false, and the crystal may seem more stable than it is."]}}